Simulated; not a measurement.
{"subject": "Diffusion of one Mo adatom on Rh(111) under 3% of biaxial tension", "series": ["Adatoms on Rh(111) under 3% of biaxial tension, in which the adatom changes", "Mo adatoms on Rh(111), under strain, in which the biaxial strain changes"], "substrate": "The cell has Rh₆₄ and one adatom, in 11.01 × 11.01 Å at 60°, and is 22.1 Å high. It was cut from the fcc crystal (a = 3.780 Å in PBEsol), with close-packed rows along x, and its lowest 32 atoms are held. The clean slab was relaxed in each semilocal method, also from one random shake, which found nothing lower by over 0.02 eV. No other reconstruction was tried, whatever the real face does.", "method": {"PBEsol": "Plane-wave PAW in the DFT code, with a cutoff of 420 eV (the middle of a smooth one), 3 × 3 k-points centred on Γ, Gaussian smearing of 0.15 eV extrapolated to zero, and a dipole correction. Sites and saddles were run without spin, unless a test of each found a lower magnetic state. Each site and saddle is converged to 0.03 eV/Å on DFT's own forces, and each saddle's DFT curvature along its path is negative or nearly zero, unless a doubt says otherwise. Forces had an SCF tolerance of 1e-6 eV an atom, which is looser than the default. Each energy had the default, and the program's search for lower electronic states. In a magnetic slab that search keeps the order of the slab's moments.", "r²SCAN+rVV10": "Converged in the same way at its own lattice constant (+0.2%), with a cutoff of 450 eV. Its points began at PBEsol's, and it had no search of its own for other sites or paths.", "RPBE": "Converged in the same way at its own lattice constant (+1.9%), with a cutoff of 420 eV. Its points began at PBEsol's, and it had no search of its own for other sites or paths.", "search": "The learned potential PET-MAD-S v1.6.0, corrected to this case's 15 PBEsol points, proposed the structures. From 6 unlike places it found 2 sites and traced 2 paths between sites, and 4 exchanges with one surface atom, of which DFT followed the lowest if it came within about 0.6 eV of the hops. Every energy here is DFT's, but which sites a saddle joins, and the stability of each point in other directions, rest on that corrected potential. An exchange that DFT didn't follow can still end far below the adatom's lowest site.", "left_out": "The energies have no zero-point or thermal part, and no spin–orbit coupling. The cell is neutral, and the surface has no defects but those named."}, "known_errors": ["No measurement on a strained, capped, alloyed or partly covered metal was compared. Against 87 measured barriers on flat faces, mostly of metals, r²SCAN+rVV10's median error is 26% (0.08 eV), more often too high than too low, which misses our mark of 20%. Between cases that share an adatom or a substrate and differ by over 0.1 eV, it has the right order in 169 of 186 pairs, with a mean error of 47% of the mean difference. The measurements have errors too, and those of different laboratories sometimes differ severalfold. On the 67 that all three have, the median errors are 25% in r²SCAN+rVV10, 26% in PBEsol and 19% in RPBE.", "Against 26 measured adsorption energies of metal atoms, nearly all on metals, r²SCAN+rVV10's median error is 26% (0.53 eV; always guessing the measured median gives 15%), and it binds too strongly in 21. That misses our mark of 10%.", "A harder search from other starts, begun on another potential, was made for 24 random cases of this sort. It changed none of 31 barriers by over 0.03 eV, and 2 more had a value in only one of the searches. Rearranged structures are only met by chance, and it met one over 0.1 eV below the usual search's lowest in 1 of those cases. In one its lowest site was 1.6 eV (20%) higher.", "In 15 random cases on flat metals, two more layers with a finer k-mesh and more vacuum changed barriers by a mean of 0.01 eV (2% of their mean size) and at most 0.03 eV, and adsorption energies by a mean of 0.04 eV (1% or less of their mean size) and at most 0.14 eV. In 1 case the larger cell gave no barrier. In one more the two cells' lowest sites were unlike structures, 2.8 eV apart.", "In 11 random cases on flat metals, a wider cell changed barriers by a mean of 0.01 eV (3% of their mean size) and at most 0.07 eV, and adsorption energies by a mean of 0.04 eV (1% of their mean size) and at most 0.11 eV. In one more the two cells' lowest sites were unlike structures, 1.1 eV apart."], "meanings": "An adsorption energy is from the clean slab and the free atom, and is negative where the atom binds. A barrier for hopping is the highest saddle on the lowest route that was found from the adatom's lowest site to a copy of it, less that site's energy. A structure counts as rearranged, and not as a site, if an atom of the slab has left its place, or if the adatom lies over 2 Å below where it would touch the slab from above (by covalent radii).", "doubts": ["Some of these results are doubtful; see the notes after them."], "energies_eV": {"barrier for hopping, in the easiest direction": {"PBEsol": 0.489, "r²SCAN+rVV10": 0.473, "RPBE": 0.451}, "adsorption energy": {"PBEsol": -6.052, "r²SCAN+rVV10": -4.854, "RPBE": -4.661}}, "agreement_between_methods": ["The barrier for hopping spans 0.038 eV among these 3 methods, or 8% of their mean size.", "The adsorption energy spans 1.391 eV among these 3 methods, or 27% of their mean size.", "They agree on the sign of each energy that more than one of them gives."], "rates_per_second": {"about": "At 25, 100, 250 and 400 °C, for crossing one copy of that saddle from the site that its barrier counts from, by transition-state theory with no tunnelling or recrossing. Every method takes PBEsol's prefactors, which treat the adatom alone, on a held slab, as a quantum harmonic oscillator. The prefactors haven't been checked against measurements, and an error of 0.1 eV in a barrier changes a rate 49-fold at 25 °C and 5.6-fold at 400 °C.", "hopping, in the easiest direction": {"prefactor": "3.6e12, 3.6e12, 3.6e12, 3.5e12 (from vibrations of 4.5, 4.5 and 6.9 THz at the site, and 5.8 and 6.9 THz across the saddle)", "PBEsol": "1.9e4, 8.9e5, 6.9e7, 7.7e8", "r²SCAN+rVV10": "3.6e4, 1.5e6, 9.9e7, 1.0e9", "RPBE": "8.5e4, 2.9e6, 1.6e8, 1.5e9", "fastest_over_slowest": "4.4, 3.3, 2.3, 1.9"}}, "routes_in_PBEsol": {"barrier for hopping, in the easiest direction": "Routes of this height span the whole plane. On the corrected potential one of them has 2 moves, of 1.6 and 1.6 Å, and advances by (-1.4, 2.4) Å."}, "sites_and_saddles_in_PBEsol": {"lowest site": {"place": "an hcp hollow (above an atom of the second layer)", "nearest_neighbours_A": "3 Rh at 2.28", "height_over_the_clean_slab's_outermost_atom_A": 1.46, "most_displaced_atom_of_the_slab": "Rh, by 0.22 Å", "adatom's_Bader_charge_e": 0.73, "adatom's_Hirshfeld_moment_muB": 0.0, "change_in_the_work_function_eV": -0.61, "atoms_around_the_adatom_A": "Mo 0.00 0.00 0.00; Rh 0.00 -1.80 -1.40; Rh 1.56 0.90 -1.40; Rh -1.56 0.90 -1.40; Rh 2.77 -1.60 -1.44; Rh -2.77 -1.60 -1.44; Rh 0.00 3.20 -1.44; Rh 0.00 0.00 -3.51"}, "saddle of the hop": {"energy_over_the_lowest_site_eV": 0.489, "place": "a bridge", "nearest_neighbours_A": "2 Rh at 2.21, 1 Rh at 2.62", "height_over_the_clean_slab's_outermost_atom_A": 1.49, "most_displaced_atom_of_the_slab": "Rh, by 0.28 Å", "adatom's_Bader_charge_e": 0.7, "adatom's_Hirshfeld_moment_muB": 0.0, "change_in_the_work_function_eV": -0.6, "adatom's_rough_share_of_the_motion_along_the_path": 0.8, "atoms_around_the_adatom_A": "Mo 0.00 0.00 0.00; Rh 0.76 1.47 -1.47; Rh -0.89 -1.39 -1.47; Rh 1.95 -1.13 -1.34; Rh -2.12 1.22 -1.39; Rh -0.75 0.43 -3.55; Rh 0.60 -3.60 -1.47; Rh 3.42 1.28 -1.47; Rh -0.77 3.67 -1.48; Rh -3.57 -1.17 -1.48; Rh 1.98 0.44 -3.60; Rh 0.61 -1.93 -3.60"}, "other site 1": {"energy_over_the_lowest_site_eV": 0.177, "place": "an fcc hollow (above no atom of the second layer)", "nearest_neighbours_A": "3 Rh at 2.26", "height_over_the_clean_slab's_outermost_atom_A": 1.42, "most_displaced_atom_of_the_slab": "Rh, by 0.25 Å", "adatom's_Bader_charge_e": 0.75, "adatom's_Hirshfeld_moment_muB": 0.0, "change_in_the_work_function_eV": -0.53, "atoms_around_the_adatom_A": "Mo 0.00 0.00 0.00; Rh 1.58 -0.91 -1.33; Rh -1.58 -0.91 -1.33; Rh 0.00 1.82 -1.33; Rh 0.00 -3.23 -1.39; Rh 2.80 1.61 -1.39; Rh -2.80 1.61 -1.39; Rh 0.00 -1.57 -3.48; Rh 1.36 0.78 -3.48; Rh -1.36 0.78 -3.48"}}, "clean_surface": {"work_function_eV": {"PBEsol": 5.21, "r²SCAN+rVV10": 5.06, "RPBE": 4.87}, "top_layer's_d_band_centre_from_the_Fermi_level_eV": {"PBEsol": {"Rh": -1.69}}, "largest_Hirshfeld_moment_of_an_atom_muB": {"PBEsol": 0.0, "r²SCAN+rVV10": 0.75, "RPBE": 0.0}}, "free_atom": {"moment_muB": {"PBEsol": 6.0, "r²SCAN+rVV10": 6.0, "RPBE": 6.0}}, "notes_on_the_results": {"doubts": ["For the other site 1, the program warned in RPBE that it couldn't rule out a lower magnetic state.", "The clean slab is magnetic in r²SCAN+rVV10 (up to 0.75 μB on an atom), but not in PBEsol and RPBE. That magnetism may be an error of the functional, which its values then carry."]}, "run_times": ["r²SCAN+rVV10 relaxation of a bulk metal in the DFT code (1 atoms): 9 s on 8 vCPUs (AMD EPYC).", "r²SCAN+rVV10 relaxation of a clean slab (64 atoms): 1,009 s on 16 vCPUs (AMD EPYC).", "PBEsol relaxation of a bulk metal in the DFT code (1 atoms): 8 s on 8 vCPUs (AMD EPYC).", "PBEsol relaxation of a clean slab, 2 runs (64 atoms): 43 to 320 s each on 16 vCPUs (AMD EPYC).", "search for sites and paths on the learned potential PET-MAD-S v1.6.0 (65 atoms): 187 s on 8 vCPUs (Intel Xeon).", "PBEsol single points that steer the search in the DFT code, 4 runs (65 atoms): 75 to 208 s each on 16 vCPUs (AMD EPYC, Intel Xeon, Intel Xeon Platinum 8488C).", "search for sites and paths on the learned potential PET-MAD-S v1.6.0, corrected to the DFT points so far, 2 runs (65 atoms): 256 to 297 s each on 8 vCPUs (AMD EPYC).", "PBEsol points that settle a minimum, and its search for lower states, in the DFT code, 2 runs (65 atoms): 328 to 393 s each on 16 vCPUs (Intel Xeon).", "PBEsol points that settle a saddle, and its search for lower states, in the DFT code (65 atoms): 1,000 s on 16 vCPUs (Intel Xeon).", "PBEsol single point of a clean slab, with the search for lower states, in the DFT code (64 atoms): 459 s on 16 vCPUs (Intel Xeon).", "PBEsol states of a free atom in the DFT code (1 atoms): 10 s on 8 vCPUs (AMD EPYC).", "PBEsol single points for the adatom's vibrations in the DFT code, 2 runs (65 atoms): 243 to 255 s each on 16 vCPUs (AMD EPYC 9755, Intel Xeon).", "r²SCAN+rVV10 single point of a clean slab, with the search for lower states, in the DFT code (64 atoms): 420 s on 16 vCPUs (Intel Xeon).", "r²SCAN+rVV10 states of a free atom in the DFT code (1 atoms): 25 s on 8 vCPUs (AMD EPYC).", "r²SCAN+rVV10 points that settle a minimum, and its search for lower states, in the DFT code, 2 runs (65 atoms): 481 to 673 s each on 16 vCPUs (AMD EPYC, Intel Xeon).", "r²SCAN+rVV10 points that settle a saddle, and its search for lower states, in the DFT code (65 atoms): 799 s on 16 vCPUs (Intel Xeon).", "RPBE relaxation of a bulk metal in the DFT code (1 atoms): 8 s on 8 vCPUs (AMD EPYC).", "RPBE relaxation of a clean slab, 2 runs (64 atoms): 197 to 664 s each on 16 vCPUs (AMD EPYC, Intel Xeon).", "RPBE single point of a clean slab, with the search for lower states, in the DFT code (64 atoms): 1,403 s on 16 vCPUs (Intel Xeon).", "RPBE states of a free atom in the DFT code (1 atoms): 9 s on 8 vCPUs (AMD EPYC).", "RPBE points that settle a minimum, and its search for lower states, in the DFT code, 2 runs (65 atoms): 316 to 1,356 s each on 16 vCPUs (AMD EPYC, Intel Xeon).", "RPBE points that settle a saddle, and its search for lower states, in the DFT code (65 atoms): 474 s on 16 vCPUs (Intel Xeon)."]}